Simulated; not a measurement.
{"material": "amorphous SiO₂/largely crystalline HfO₂ with an oxide layer of 50% Mg and 50% Sc, at 10.9×10¹⁴ cations/cm²", "family": "thinner and thicker dipole layers between amorphous silica and largely crystalline hafnia", "design": {"dopant": "Sc", "codopant": "Mg", "share": 50, "cations": 12}, "added_cations_1e14_per_cm2": {"Mg": 5.44, "Sc": 5.44}, "method": "Learned potentials made this structure. NEP89 quenched the two films, and PET-MAD relaxed them, and then, with every mass set to 25 u, melted the middle of the stack at 5000 K, held it at 3200 K for 4.5 ps, cooled it to 1400 K in 9 ps and then to 100 K, and relaxed it. r²SCAN at 500 eV (PAW, Γ point, dipole correction) then relaxed it for up to 12 steps, towards 0.12 eV/Å. Atoms tagged 0 stayed where the potentials put them, and those tagged 2 moved as one body. The undoped stacks' and crystalline oxides' values were calculated beforehand in the DFT code, with the same PAW files. A threshold shift is the vacuum step of a blank, which is the same stack with a layer of HfO₂, less this stack's. The blank's layer has as many cations as this one. What HSE06 adds to the blank is taken from a blank with eight. No cell was tested for whether bonds still join the silica to the hafnia.", "check_against_measurements": "At this dose the method failed its check. With La, Al and Y, mean shifts from the blank were 0.37 V off, where predicting no shift gives 0.29, though the three came out in the measured order. From the stack with no layer, which wasn't the check's zero, they were 0.20 V off. The measured values were interpolated or scaled from other doses, and the other elements and quantities are unchecked at this one. Measured with Mg alone, in other stacks: −0.2 V (Ritzenthaler et al., ICICDT 2015) and −0.5 V (Sato et al., VLSI Symposium 2008), both at unknown doses. Measured with Sc alone, in other stacks: −0.05 V for a whole film of its oxide, with fixed charge taken out (Adachi et al., ECS Transactions 11(4), 157, 2007).", "limits": "There is no silicon channel, gate metal or fixed charge, and the layer was put at the interface by hand. The potentials have no explicit long-range electrostatics. PET-MAD's energies favour large dipoles more than r²SCAN's do, so it probably exaggerates differences between layers. The slab's free faces can set its gap. The melt's height is fixed by an assumed volume for each oxide, which the added thickness mostly repeats.", "note": "This is one small glass. Its step scatters from glass to glass by 0.6 to 1.2 V, depending on the layer, so only the mean of many is a prediction. A state's shares are as the DFT code divides it among the atoms, and another division would give other shares.", "zero_of_the_shifts": "The blank only adds HfO₂ to HfO₂, which should shift nothing, yet its vacuum step lies 0.41 ± 0.05 V from that of the stack with no layer, for an unknown cause. So the zero of these shifts is unsure by about that much, and those from the blank were mostly more negative than the measured ones.", "threshold_shift_of_all_cells_V": {"mean": -0.558, "standard_error": 0.078, "cells": 127, "mean_from_the_stack_with_no_layer": -0.146}, "r2SCAN": {"vacuum_step_hafnia_less_silica_eV": -2.095, "slab_gap_eV": 4.063, "highest_filled_state_shares": {"O": 0.94, "Si": 0.04, "Hf": 0.01, "Mg": 0.01, "Sc": 0.0}, "lowest_empty_state_shares": {"O": 0.39, "Si": 0.0, "Hf": 0.6, "Mg": 0.0, "Sc": 0.01}, "threshold_shift_V": 0.657, "largest_force_left_eV_per_angstrom": 0.118, "dopants": {"Mg": {"effective_coordination_number": 4.4, "oxygen_bond_angstrom": 2.054, "share_of_its_oxygens_on_Si": 0.64, "share_of_its_oxygens_on_Hf": 0.36}, "Sc": {"effective_coordination_number": 5.19, "oxygen_bond_angstrom": 2.088, "share_of_its_oxygens_on_Si": 0.41, "share_of_its_oxygens_on_Hf": 0.59}}, "Si_O_Si_bridges": 39, "oxygens_on_one_Si": 18, "O_O_bonds": 0}, "structure_from_the_learned_potentials": {"cell_angstrom": [10.5, 10.5, 29.0], "elements": "O Si Si O O Si Si O O Si O O O O O O Si Si O O O O O Si O O O O O Si O O Si Si Si O O O O O Si O Si O O Si O Si O O O O O O Si Si Si O Si O Si O O O O O Si Si Si O O O O O Hf O O O O O Hf O Hf O Hf O O O O Hf O O O O O Hf O Hf Hf O Hf O O Hf Hf O O O O Hf O O Hf O O Hf Hf O Hf Hf O Hf Hf O O O Hf O O O O Hf O Hf O O Hf Hf O O O O O O O Mg O O O Mg Sc O Sc Mg O Sc Mg Sc O O O O Mg Sc O Sc O O Mg O O", "tags": "100010010110110111110011000011111010011100101100100110011100101100100111222212212121221211222221122221211212112212211212111111212112211222111111111111111111111111111111111", "positions_angstrom": [[1.413, 3.631, 10.778], [0.858, 0.258, 6.578], [0.683, 7.931, 6.23], [0.767, 7.976, 7.86], [6.04, 3.011, 18.146], [5.648, 7.048, 6.485], [1.409, 3.101, 6.643], [9.876, 1.324, 16.389], [6.904, 7.275, 5.432], [3.753, 0.867, 11.256], [8.519, 10.341, 11.879], [8.52, 2.298, 8.106], [6.106, 3.619, 13.065], [4.074, 9.862, 10.727], [2.857, 6.079, 7.95], [2.865, 0.875, 12.627], [1.865, 7.26, 14.529], [6.443, 2.254, 12.217], [8.682, 7.888, 10.962], [1.735, 8.579, 10.177], [10.346, 3.455, 6.385], [1.143, 9.414, 5.696], [3.053, 1.73, 10.071], [9.49, 9.255, 11.202], [4.306, 6.373, 5.829], [8.108, 4.556, 6.884], [7.948, 8.412, 7.517], [8.141, 2.042, 5.632], [7.036, 1.28, 13.377], [8.044, 2.935, 9.581], [10.312, 5.862, 10.895], [5.312, 5.929, 13.848], [8.363, 0.366, 13.398], [8.178, 8.204, 5.896], [5.1, 8.587, 10.489], [1.36, 10.481, 8.101], [1.685, 6.778, 5.702], [3.679, 4.287, 9.483], [6.267, 9.267, 9.514], [0.101, 8.934, 12.378], [8.206, 0.493, 6.186], [6.148, 6.028, 7.633], [10.459, 4.198, 11.164], [6.993, 0.261, 7.281], [6.392, 4.499, 15.685], [0.159, 1.523, 14.993], [1.627, 2.932, 8.23], [8.802, 3.104, 6.709], [10.034, 9.721, 9.749], [5.395, 8.51, 7.214], [6.852, 3.969, 9.135], [9.434, 3.575, 10.092], [4.567, 7.188, 9.691], [9.749, 0.4, 6.7], [2.838, 5.842, 6.356], [2.474, 3.171, 9.618], [8.712, 6.326, 10.59], [7.696, 5.533, 11.486], [6.639, 9.308, 7.949], [1.596, 1.596, 6.01], [5.412, 4.395, 14.349], [2.412, 4.269, 6.07], [5.626, 8.105, 11.909], [7.44, 2.255, 10.925], [9.667, 7.594, 5.707], [8.064, 9.692, 5.191], [3.462, 5.959, 9.47], [0.899, 9.18, 8.951], [7.376, 5.182, 8.201], [8.435, 6.098, 9.008], [3.999, 3.681, 14.806], [2.601, 6.082, 10.813], [4.675, 6.43, 21.997], [4.344, 8.179, 23.808], [3.196, 9.93, 23.382], [7.153, 4.68, 23.762], [6.35, 4.664, 20.165], [9.598, 8.182, 23.805], [7.196, 9.933, 21.803], [0.972, 8.26, 15.466], [0.532, 1.18, 22.276], [0.817, 6.32, 13.691], [5.789, 4.679, 22.284], [5.811, 9.829, 18.08], [3.199, 2.929, 23.38], [1.901, 4.685, 23.758], [3.518, 0.987, 16.188], [7.202, 6.424, 21.801], [8.505, 5.833, 18.244], [9.938, 1.273, 18.456], [4.672, 2.93, 21.989], [4.67, 9.932, 21.998], [9.923, 6.433, 21.992], [1.9, 1.18, 23.748], [9.597, 4.685, 23.809], [2.126, 9.902, 19.741], [3.728, 8.69, 16.296], [8.452, 6.43, 23.385], [5.787, 1.182, 22.287], [9.595, 1.176, 23.804], [8.45, 2.931, 23.39], [6.032, 8.167, 20.148], [1.947, 2.934, 21.796], [2.222, 2.939, 19.558], [4.829, 1.333, 17.619], [7.202, 2.93, 21.804], [3.293, 0.98, 19.161], [9.923, 2.934, 22.0], [0.82, 1.17, 20.101], [10.183, 4.775, 14.523], [9.916, 9.93, 21.987], [7.156, 8.179, 23.754], [10.202, 4.629, 17.878], [1.947, 9.927, 21.795], [1.951, 6.429, 21.796], [7.264, 2.722, 19.755], [7.236, 6.555, 19.706], [4.341, 1.184, 23.808], [7.582, 6.246, 16.288], [3.199, 6.429, 23.383], [3.335, 4.651, 20.071], [7.224, 9.934, 19.658], [2.116, 6.388, 19.587], [2.587, 8.169, 13.36], [0.773, 4.656, 19.968], [8.837, 7.951, 16.66], [0.538, 4.684, 22.281], [3.361, 6.006, 17.898], [1.903, 8.182, 23.752], [3.51, 3.273, 17.847], [0.788, 8.246, 20.16], [8.45, 9.929, 23.384], [7.153, 1.184, 23.763], [9.96, 8.268, 18.32], [5.998, 6.345, 18.109], [4.343, 4.676, 23.803], [0.536, 8.183, 22.277], [5.785, 8.181, 22.284], [8.603, 10.096, 18.038], [8.531, 8.173, 19.715], [6.0, 1.15, 20.104], [8.531, 1.091, 19.984], [8.774, 3.038, 18.425], [6.284, 7.829, 15.944], [1.01, 2.895, 14.798], [7.454, 2.946, 16.552], [8.748, 6.304, 14.626], [0.568, 6.57, 18.254], [1.317, 0.369, 14.763], [6.183, 6.331, 12.2], [4.715, 7.989, 17.861], [9.614, 1.338, 13.766], [2.195, 9.859, 16.308], [4.627, 7.572, 14.737], [3.032, 6.376, 15.193], [2.811, 4.713, 16.295], [9.571, 8.131, 14.719], [7.303, 9.736, 16.384], [5.078, 1.677, 11.658], [6.552, 1.146, 16.422], [0.872, 5.039, 16.241], [8.97, 4.255, 16.158], [1.673, 9.926, 13.036], [1.408, 7.27, 11.628], [3.232, 8.276, 19.295], [4.78, 4.67, 18.678], [0.878, 9.886, 18.044], [10.064, 3.999, 12.703], [2.905, 1.944, 14.433], [8.296, 9.691, 14.525], [0.823, 2.862, 18.112]]}, "structure_after_r2SCAN": {"cell_angstrom": [10.5, 10.5, 29.0], "elements": "O Si Si O O Si Si O O Si O O O O O O Si Si O O O O O Si O O O O O Si O O Si Si Si O O O O O Si O Si O O Si O Si O O O O O O Si Si Si O Si O Si O O O O O Si Si Si O O O O O Hf O O O O O Hf O Hf O Hf O O O O Hf O O O O O Hf O Hf Hf O Hf O O Hf Hf O O O O Hf O O Hf O O Hf Hf O Hf Hf O Hf Hf O O O Hf O O O O Hf O Hf O O Hf Hf O O O O O O O Mg O O O Mg Sc O Sc Mg O Sc Mg Sc O O O O Mg Sc O Sc O O Mg O O", "tags": "100010010110110111110011000011111010011100101100100110011100101100100111222212212121221211222221122221211212112212211212111111212112211222111111111111111111111111111111111", "positions_angstrom": [[1.499, 3.553, 10.725], [0.858, 0.258, 6.578], [0.683, 7.931, 6.23], [0.767, 7.976, 7.86], [6.168, 2.846, 17.642], [5.648, 7.048, 6.485], [1.409, 3.101, 6.643], [9.908, 1.224, 15.967], [6.904, 7.275, 5.432], [3.857, 0.709, 11.032], [8.374, 10.263, 11.66], [8.52, 2.298, 8.106], [5.926, 3.453, 12.603], [4.018, 9.706, 10.429], [2.857, 6.079, 7.95], [2.925, 0.743, 12.349], [1.899, 7.114, 14.32], [6.501, 2.073, 12.022], [8.591, 7.782, 10.898], [1.696, 8.672, 10.245], [10.346, 3.455, 6.385], [1.143, 9.414, 5.696], [3.26, 1.714, 9.914], [9.376, 9.157, 11.08], [4.306, 6.373, 5.829], [8.108, 4.556, 6.884], [7.948, 8.412, 7.517], [8.141, 2.042, 5.632], [7.228, 1.38, 13.305], [8.07, 2.941, 9.526], [10.301, 5.777, 10.838], [5.129, 5.747, 13.302], [8.451, 0.326, 13.169], [8.178, 8.204, 5.896], [5.124, 8.52, 10.466], [1.36, 10.481, 8.101], [1.685, 6.778, 5.702], [3.76, 4.236, 9.427], [6.33, 9.152, 9.529], [-0.046, 8.819, 12.297], [8.206, 0.493, 6.186], [6.148, 6.028, 7.633], [10.517, 4.106, 11.027], [6.993, 0.261, 7.281], [6.379, 4.377, 15.158], [0.284, 1.393, 14.629], [1.627, 2.932, 8.23], [8.802, 3.104, 6.709], [9.968, 9.633, 9.657], [5.395, 8.51, 7.214], [6.852, 3.969, 9.135], [9.49, 3.576, 9.933], [4.756, 6.945, 9.821], [9.749, 0.4, 6.7], [2.838, 5.842, 6.356], [2.556, 3.12, 9.555], [8.697, 6.226, 10.545], [7.636, 5.434, 11.378], [6.639, 9.308, 7.949], [1.596, 1.596, 6.01], [5.328, 4.274, 13.891], [2.412, 4.269, 6.07], [5.492, 8.083, 11.967], [7.529, 2.138, 10.787], [9.667, 7.594, 5.707], [8.064, 9.692, 5.191], [3.504, 5.873, 9.427], [0.899, 9.18, 8.951], [7.376, 5.182, 8.201], [8.473, 6.078, 8.952], [3.997, 3.483, 14.424], [2.566, 6.052, 10.689], [4.79, 6.22, 21.518], [4.46, 7.97, 23.329], [3.311, 9.72, 22.903], [7.269, 4.47, 23.282], [6.419, 4.466, 19.694], [9.713, 7.973, 23.326], [7.311, 9.723, 21.323], [0.978, 8.068, 15.281], [0.648, 0.97, 21.796], [0.798, 6.248, 13.444], [5.904, 4.469, 21.804], [5.865, 9.554, 17.61], [3.314, 2.72, 22.9], [2.016, 4.475, 23.279], [3.617, 0.776, 15.818], [7.317, 6.214, 21.321], [8.573, 5.641, 17.816], [10.019, 1.088, 18.024], [4.787, 2.72, 21.51], [4.786, 9.723, 21.518], [10.038, 6.224, 21.513], [2.015, 0.97, 23.269], [9.712, 4.475, 23.329], [2.206, 9.699, 19.27], [3.774, 8.502, 15.653], [8.567, 6.22, 22.906], [5.902, 0.972, 21.807], [9.71, 0.966, 23.324], [8.566, 2.721, 22.911], [6.133, 7.968, 19.714], [2.062, 2.724, 21.316], [2.33, 2.717, 19.087], [4.938, 1.135, 17.23], [7.318, 2.721, 21.324], [3.377, 0.781, 18.745], [10.038, 2.724, 21.52], [0.908, 0.974, 19.65], [10.154, 4.672, 14.246], [10.032, 9.72, 21.508], [7.271, 7.97, 23.274], [10.259, 4.444, 17.536], [2.062, 9.717, 21.316], [2.066, 6.22, 21.316], [7.347, 2.532, 19.273], [7.309, 6.372, 19.237], [4.456, 0.975, 23.328], [7.583, 6.06, 15.866], [3.314, 6.219, 22.904], [3.418, 4.454, 19.599], [7.304, 9.714, 19.174], [2.207, 6.219, 19.102], [2.546, 8.062, 13.116], [0.849, 4.464, 19.508], [8.812, 7.763, 16.238], [0.653, 4.474, 21.802], [3.427, 5.791, 17.431], [2.019, 7.972, 23.273], [3.625, 3.042, 17.411], [0.903, 8.055, 19.7], [8.565, 9.72, 22.905], [7.268, 0.974, 23.284], [10.039, 8.1, 17.798], [6.079, 6.156, 17.621], [4.458, 4.466, 23.323], [0.652, 7.974, 21.798], [5.9, 7.971, 21.804], [8.68, 9.92, 17.569], [8.622, 7.982, 19.216], [6.068, 0.951, 19.587], [8.592, 0.878, 19.523], [8.932, 2.888, 18.106], [6.278, 7.62, 15.444], [1.179, 2.737, 14.493], [7.416, 2.741, 15.947], [8.766, 6.169, 14.228], [0.624, 6.392, 17.85], [1.39, 0.189, 14.418], [5.915, 6.155, 11.624], [4.736, 7.718, 17.18], [9.815, 1.178, 13.34], [2.28, 9.689, 15.91], [4.671, 7.565, 13.95], [3.046, 6.134, 14.824], [2.797, 4.447, 15.854], [9.626, 7.997, 14.261], [7.316, 9.491, 15.98], [5.316, 1.156, 11.505], [6.593, 0.919, 16.01], [0.862, 4.88, 15.891], [8.93, 4.067, 15.77], [1.66, 9.816, 12.616], [1.319, 7.167, 11.526], [3.29, 8.113, 18.677], [4.861, 4.477, 18.198], [0.931, 9.75, 17.605], [10.048, 3.785, 12.506], [2.993, 1.75, 14.12], [8.384, 9.612, 14.232], [0.942, 2.668, 17.655]]}, "run_times": ["melt and quench of 2 cells with the learned potential PET-MAD, 64 runs (171 atoms): 2,186 to 6,576 s each on 4 vCPUs (AMD EPYC, Intel Xeon).", "r²SCAN relaxation, 127 runs (171 atoms): 106 to 808 s each on 16 vCPUs (AMD EPYC, Intel Xeon).", "HSE06 single point, 4 runs (171 atoms): 643 to 748 s each on 16 vCPUs (AMD EPYC)."]}